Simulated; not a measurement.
{"material": "amorphous SiO₂/largely crystalline HfO₂ with an oxide layer of 75% B and 25% Ag", "family": "dipole layers between amorphous silica and largely crystalline hafnia", "design": {"dopant": "Ag", "codopant": "B", "share": 75}, "added_cations_1e14_per_cm2": {"Ag": 1.81, "B": 5.44}, "method": "Learned potentials made this structure. NEP89 quenched the two films, and PET-MAD relaxed them, and then, with every mass set to 25 u, melted the middle of the stack at 5000 K, held it at 3200 K for 4.5 ps, cooled it to 1400 K in 9 ps and then to 100 K, and relaxed it. r²SCAN at 500 eV (PAW, Γ point, dipole correction) then relaxed it for up to 12 steps, towards 0.12 eV/Å. Atoms tagged 0 stayed where the potentials put them, and those tagged 2 moved as one body. The undoped stacks' and crystalline oxides' values were calculated beforehand in the DFT code, with the same PAW files. A threshold shift is the vacuum step of a blank, which is the same stack with a layer of HfO₂, less this stack's.", "check_against_measurements": "This method missed its check: for six elements, differences between mean shifts were 0.32 V off, where 0.25 was allowed and predicting no change gives 0.44. That supports a large change's direction, and not its size. The other quantities are unchecked. No measured shift was compared for Ag. No measured shift was compared for B.", "limits": "There is no silicon channel, gate metal or fixed charge, and the layer was put at the interface by hand. The potentials have no explicit long-range electrostatics. PET-MAD's energies favour large dipoles more than r²SCAN's do, so it probably exaggerates differences between layers. The slab's free faces can set its gap. The melt's height is fixed by an assumed volume for each oxide, which the added thickness mostly repeats.", "note": "This is one small glass. Its step scatters from glass to glass by 0.6 to 1.2 V, depending on the layer, so only the mean of many is a prediction. A state's shares are as the DFT code divides it among the atoms, and another division would give other shares.", "zero_of_the_shifts": "The blank only adds HfO₂ to HfO₂, which should shift nothing, yet its vacuum step lies 0.26 ± 0.05 V from that of the stack with no layer, for an unknown cause. So the zero of these shifts is unsure by about that much, and those from the blank were mostly more negative than the measured ones.", "threshold_shift_of_all_cells_V": {"mean": -0.613, "standard_error": 0.095, "cells": 127, "mean_from_the_stack_with_no_layer": -0.352}, "r2SCAN": {"vacuum_step_hafnia_less_silica_eV": -1.969, "slab_gap_eV": 3.094, "highest_filled_state_shares": {"O": 0.32, "Si": 0.01, "Hf": 0.0, "B": 0.01, "Ag": 0.65}, "lowest_empty_state_shares": {"O": 0.39, "Si": 0.0, "Hf": 0.6, "B": 0.0, "Ag": 0.0}, "threshold_shift_V": 0.507, "largest_force_left_eV_per_angstrom": 0.547, "dopants": {"Ag": {"effective_coordination_number": 2.36, "oxygen_bond_angstrom": 2.198, "share_of_its_oxygens_on_Si": 0.25, "share_of_its_oxygens_on_Hf": 0.5}, "B": {"effective_coordination_number": 2.49, "oxygen_bond_angstrom": 1.315, "share_of_its_oxygens_on_Si": 0.21, "share_of_its_oxygens_on_Hf": 0.64}}, "Si_O_Si_bridges": 46, "oxygens_on_one_Si": 4, "O_O_bonds": 0}, "structure_from_the_learned_potentials": {"cell_angstrom": [10.5, 10.5, 29.0], "elements": "O Si O O O O O O O O O O O Si Si Si O O Si Si O O O O Si Si O Si Si O Si O Si O O O O Si O Si Si O O O Si O O O O O Si O O O O O O O Si O Si O Si O O Si Si Si Si O O O Hf O O Hf Hf O O O O O O O O O O O O Hf O O O Hf O Hf O O O O O O Hf O Hf O O Hf Hf Hf O O Hf O O O Hf Hf O O O O Hf O Hf Hf O Hf O Hf O Hf O O Hf Hf O O O Hf O O O Hf O O O O O B B Ag O B O O O B B O Ag B", "tags": "011001110001000011001101111100011001001110000010100101100001111000110011111211222221112122211112112122211122112122221122112121221122211222111212111111111111111111", "positions_angstrom": [[9.02, 7.674, 6.301], [7.679, 8.254, 12.378], [3.267, 6.946, 10.946], [6.569, 7.898, 8.911], [5.704, 0.952, 7.953], [3.116, 8.782, 12.735], [10.429, 0.848, 16.332], [2.52, 1.91, 9.754], [7.184, 9.766, 6.363], [5.627, 4.313, 5.735], [6.888, 3.154, 7.62], [1.315, 3.604, 11.61], [9.786, 10.264, 6.261], [10.114, 6.482, 6.639], [3.222, 9.884, 6.581], [6.782, 3.162, 5.992], [0.929, 5.51, 15.396], [2.136, 6.46, 13.349], [4.653, 4.762, 7.001], [9.652, 3.538, 6.276], [5.699, 6.098, 10.613], [0.88, 6.13, 10.709], [3.261, 10.345, 8.133], [5.848, 2.826, 9.976], [5.949, 5.845, 12.183], [2.299, 6.164, 9.943], [2.006, 9.952, 10.499], [0.682, 6.28, 14.0], [9.175, 4.836, 8.898], [6.327, 1.685, 5.501], [5.993, 0.391, 6.429], [6.863, 10.295, 10.139], [2.918, 10.168, 11.883], [0.166, 2.249, 6.134], [3.303, 5.57, 6.576], [10.305, 5.371, 12.938], [5.41, 5.811, 7.967], [2.508, 6.942, 6.993], [4.397, 10.436, 11.204], [5.516, 2.929, 11.564], [7.627, 8.967, 9.557], [2.224, 7.022, 8.586], [3.272, 8.268, 6.501], [9.987, 6.098, 8.231], [8.67, 9.215, 6.792], [1.891, 0.118, 5.96], [8.302, 8.285, 10.874], [4.352, 3.371, 7.837], [6.146, 1.539, 12.148], [10.084, 5.055, 5.829], [0.534, 0.724, 6.663], [9.616, 4.352, 10.394], [1.067, 7.062, 6.282], [2.359, 0.829, 12.802], [6.154, 4.228, 12.333], [8.748, 9.251, 8.413], [8.274, 3.358, 5.42], [9.363, 3.619, 7.859], [5.638, 2.512, 8.426], [3.905, 3.132, 11.661], [5.969, 0.036, 11.499], [4.697, 6.473, 13.018], [0.242, 4.842, 11.45], [4.597, 10.316, 5.861], [0.81, 0.624, 8.293], [6.348, 6.304, 9.167], [2.62, 3.243, 10.663], [3.313, 7.205, 12.537], [2.168, 0.381, 9.183], [7.698, 5.417, 9.162], [6.444, 9.321, 12.479], [2.758, 4.603, 9.734], [0.427, 7.34, 18.389], [9.048, 8.163, 18.127], [7.202, 8.681, 19.9], [2.053, 0.659, 23.148], [1.982, 10.195, 19.415], [2.365, 6.357, 18.381], [3.802, 7.057, 23.579], [3.802, 9.864, 23.52], [7.3, 9.866, 23.528], [7.303, 1.808, 23.578], [3.802, 4.615, 23.525], [7.344, 0.727, 19.607], [7.331, 3.462, 19.93], [0.181, 3.468, 16.162], [9.042, 4.662, 21.572], [1.87, 8.782, 17.888], [9.051, 7.383, 21.764], [9.051, 0.661, 23.15], [5.55, 9.91, 21.566], [9.308, 9.381, 15.614], [2.195, 1.014, 17.91], [5.498, 10.203, 19.454], [0.316, 8.726, 19.936], [2.052, 5.909, 23.152], [0.215, 5.97, 19.825], [5.54, 8.868, 17.893], [9.041, 9.91, 21.566], [2.155, 3.509, 17.912], [7.3, 4.617, 23.533], [5.551, 4.661, 21.571], [5.553, 0.66, 23.151], [5.643, 3.487, 17.917], [5.745, 4.739, 19.443], [3.736, 8.797, 19.8], [3.802, 1.805, 23.578], [0.303, 3.246, 22.052], [0.48, 2.172, 17.766], [1.957, 4.729, 19.48], [2.05, 4.657, 21.569], [9.058, 2.962, 18.15], [3.804, 8.495, 22.049], [2.053, 2.131, 21.76], [5.552, 7.382, 21.766], [2.049, 9.906, 21.565], [3.72, 7.841, 17.909], [9.169, 4.553, 19.391], [0.3, 9.865, 23.517], [0.303, 7.057, 23.578], [3.796, 0.89, 19.771], [0.095, 0.67, 19.272], [0.303, 8.494, 22.048], [4.229, 7.082, 15.977], [7.302, 3.251, 22.055], [8.98, 9.94, 19.381], [7.304, 7.059, 23.58], [3.803, 3.246, 22.052], [0.403, 3.406, 19.867], [7.232, 2.046, 17.993], [0.304, 1.806, 23.577], [9.051, 5.912, 23.155], [5.554, 2.133, 21.766], [5.155, 6.474, 18.652], [7.075, 7.542, 18.183], [5.553, 5.91, 23.156], [9.052, 2.134, 21.764], [0.301, 4.616, 23.523], [0.026, 7.672, 14.501], [3.839, 2.241, 18.179], [3.846, 3.771, 19.847], [2.052, 7.38, 21.762], [8.467, 0.176, 17.45], [7.302, 8.5, 22.052], [5.467, 0.992, 17.876], [8.768, 8.768, 13.421], [3.749, 1.959, 15.962], [7.5, 2.264, 15.914], [7.226, 6.719, 12.691], [0.208, 4.8, 16.343], [5.487, 7.038, 15.91], [2.071, 3.049, 14.737], [6.74, 7.016, 16.106], [9.549, 8.625, 14.515], [10.176, 5.469, 17.441], [8.997, 1.993, 13.908], [3.815, 9.932, 15.787], [3.78, 0.668, 15.797], [8.284, 2.152, 14.918], [7.59, 5.807, 19.028], [0.434, 1.315, 13.391], [9.416, 10.481, 16.428]]}, "structure_after_r2SCAN": {"cell_angstrom": [10.5, 10.5, 29.0], "elements": "O Si O O O O O O O O O O O Si Si Si O O Si Si O O O O Si Si O Si Si O Si O Si O O O O Si O Si Si O O O Si O O O O O Si O O O O O O O Si O Si O Si O O Si Si Si Si O O O Hf O O Hf Hf O O O O O O O O O O O O Hf O O O Hf O Hf O O O O O O Hf O Hf O O Hf Hf Hf O O Hf O O O Hf Hf O O O O Hf O Hf Hf O Hf O Hf O Hf O O Hf Hf O O O Hf O O O Hf O O O O O B B Ag O B O O O B B O Ag B", "tags": "011001110001000011001101111100011001001110000010100101100001111000110011111211222221112122211112112122211122112122221122112121221122211222111212111111111111111111", "positions_angstrom": [[9.02, 7.674, 6.301], [7.892, 8.09, 12.341], [3.209, 6.896, 10.971], [6.569, 7.898, 8.911], [5.704, 0.952, 7.953], [3.001, 8.613, 12.812], [10.966, -0.194, 16.314], [2.605, 1.873, 9.714], [7.184, 9.766, 6.363], [5.627, 4.313, 5.735], [6.888, 3.154, 7.62], [1.315, 3.449, 11.482], [9.786, 10.264, 6.261], [10.114, 6.482, 6.639], [3.222, 9.884, 6.581], [6.782, 3.162, 5.992], [1.067, 4.675, 15.219], [2.141, 6.193, 13.373], [4.653, 4.762, 7.001], [9.652, 3.538, 6.276], [5.675, 6.075, 10.599], [0.867, 5.994, 10.686], [3.261, 10.345, 8.133], [5.87, 2.784, 9.979], [5.934, 5.793, 12.16], [2.287, 6.119, 9.925], [2.119, 9.901, 10.482], [0.754, 5.728, 14.047], [9.175, 4.836, 8.898], [6.327, 1.685, 5.501], [5.993, 0.391, 6.429], [6.936, 10.244, 10.199], [3.019, 9.965, 11.879], [0.166, 2.249, 6.134], [3.303, 5.57, 6.576], [10.31, 5.055, 12.902], [5.41, 5.811, 7.967], [2.508, 6.942, 6.993], [4.571, 10.094, 11.389], [5.534, 2.866, 11.562], [7.654, 8.926, 9.558], [2.224, 7.022, 8.586], [3.272, 8.268, 6.501], [9.987, 6.098, 8.231], [8.67, 9.215, 6.792], [1.891, 0.118, 5.96], [8.364, 8.145, 10.793], [4.352, 3.371, 7.837], [6.141, 1.473, 12.166], [10.084, 5.055, 5.829], [0.534, 0.724, 6.663], [9.575, 4.259, 10.364], [1.067, 7.062, 6.282], [2.472, 0.686, 12.739], [6.159, 4.177, 12.317], [8.748, 9.251, 8.413], [8.274, 3.358, 5.42], [9.363, 3.619, 7.859], [5.638, 2.512, 8.426], [3.924, 3.07, 11.646], [6.128, -0.073, 11.611], [4.677, 6.383, 13.003], [0.242, 4.675, 11.388], [4.597, 10.316, 5.861], [0.81, 0.624, 8.293], [6.348, 6.304, 9.167], [2.674, 3.206, 10.615], [3.254, 7.036, 12.574], [2.168, 0.381, 9.183], [7.698, 5.417, 9.162], [6.827, 9.312, 12.594], [2.806, 4.578, 9.71], [1.052, 6.208, 18.367], [9.697, 7.115, 18.037], [7.872, 7.515, 19.884], [2.703, -0.52, 23.113], [2.597, 9.029, 19.39], [2.991, 5.222, 18.303], [4.452, 5.879, 23.545], [4.452, 8.686, 23.486], [7.95, 8.688, 23.493], [7.953, 0.629, 23.544], [4.452, 3.437, 23.491], [7.96, -0.415, 19.703], [7.965, 2.303, 19.886], [0.946, 2.484, 16.148], [9.692, 3.483, 21.537], [2.459, 7.627, 17.891], [9.701, 6.205, 21.73], [9.701, -0.517, 23.116], [6.2, 8.731, 21.532], [9.269, 8.854, 15.409], [2.795, -0.136, 17.896], [6.16, 9.01, 19.435], [0.935, 7.576, 19.922], [2.702, 4.731, 23.118], [0.877, 4.825, 19.807], [6.264, 7.693, 17.859], [9.691, 8.732, 21.531], [2.849, 2.359, 17.875], [7.95, 3.439, 23.499], [6.201, 3.483, 21.536], [6.203, -0.518, 23.117], [6.226, 2.35, 17.918], [6.365, 3.618, 19.414], [4.389, 7.632, 19.715], [4.452, 0.627, 23.543], [0.953, 2.068, 22.018], [1.124, 1.09, 17.751], [2.631, 3.596, 19.424], [2.7, 3.479, 21.535], [9.702, 1.876, 18.09], [4.454, 7.317, 22.014], [2.703, 0.952, 21.726], [6.202, 6.204, 21.732], [2.699, 8.728, 21.53], [4.368, 6.724, 17.786], [9.826, 3.44, 19.354], [0.95, 8.687, 23.483], [0.953, 5.879, 23.543], [4.426, -0.281, 19.744], [0.735, -0.455, 19.271], [0.953, 7.316, 22.013], [4.958, 5.628, 15.997], [7.952, 2.072, 22.02], [9.619, 8.832, 19.379], [7.954, 5.881, 23.546], [4.453, 2.068, 22.017], [1.068, 2.265, 19.799], [7.857, 0.947, 18.098], [0.954, 0.628, 23.542], [9.701, 4.733, 23.121], [6.204, 0.955, 21.731], [5.802, 5.34, 18.628], [7.769, 6.382, 18.161], [6.203, 4.732, 23.121], [9.702, 0.956, 21.729], [0.951, 3.437, 23.488], [0.058, 7.0, 14.776], [4.485, 1.045, 18.17], [4.483, 2.607, 19.844], [2.702, 6.202, 21.728], [9.05, -0.783, 17.566], [7.952, 7.322, 22.017], [6.135, -0.169, 17.906], [9.241, 8.176, 13.183], [4.403, 0.38, 15.966], [7.937, 1.192, 15.989], [7.218, 6.642, 12.676], [0.721, 3.813, 16.252], [6.213, 5.58, 15.977], [2.493, 1.569, 14.805], [7.47, 5.659, 16.155], [9.702, 8.011, 14.451], [10.739, 4.376, 17.441], [8.921, 1.202, 13.671], [4.33, 8.361, 16.21], [4.36, -0.893, 16.053], [8.442, 1.188, 14.829], [8.232, 4.68, 19.099], [0.396, 0.861, 13.074], [9.814, 9.625, 16.404]]}, "run_times": ["melt and quench of 2 cells with the learned potential PET-MAD, 64 runs (162 atoms): 2,825 to 5,617 s each on 4 vCPUs (AMD EPYC, Intel Xeon).", "r²SCAN relaxation, 127 runs (162 atoms): 125 to 1,172 s each on 16 vCPUs (AMD EPYC, Intel Xeon).", "HSE06 single point, 4 runs (162 atoms): 470 to 717 s each on 16 vCPUs (AMD EPYC, Intel Xeon)."]}